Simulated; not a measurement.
{"material": "amorphous SiO₂/largely crystalline HfO₂ with an oxide layer of 75% Be and 25% Ta", "family": "dipole layers between amorphous silica and largely crystalline hafnia", "design": {"dopant": "Be", "codopant": "Ta", "share": 25}, "added_cations_1e14_per_cm2": {"Be": 5.44, "Ta": 1.81}, "method": "Learned potentials made this structure. NEP89 quenched the two films, and PET-MAD relaxed them, and then, with every mass set to 25 u, melted the middle of the stack at 5000 K, held it at 3200 K for 4.5 ps, cooled it to 1400 K in 9 ps and then to 100 K, and relaxed it. r²SCAN at 500 eV (PAW, Γ point, dipole correction) then relaxed it for up to 12 steps, towards 0.12 eV/Å. Atoms tagged 0 stayed where the potentials put them, and those tagged 2 moved as one body. The undoped stacks' and crystalline oxides' values were calculated beforehand in the DFT code, with the same PAW files. A threshold shift is the vacuum step of a blank, which is the same stack with a layer of HfO₂, less this stack's.", "check_against_measurements": "This method missed its check: for six elements, differences between mean shifts were 0.32 V off, where 0.25 was allowed and predicting no change gives 0.44. That supports a large change's direction, and not its size. The other quantities are unchecked. No measured shift was compared for Be.", "limits": "There is no silicon channel, gate metal or fixed charge, and the layer was put at the interface by hand. The potentials have no explicit long-range electrostatics. PET-MAD's energies favour large dipoles more than r²SCAN's do, so it probably exaggerates differences between layers. The slab's free faces can set its gap. The melt's height is fixed by an assumed volume for each oxide, which the added thickness mostly repeats.", "note": "This is one small glass. Its step scatters from glass to glass by 0.6 to 1.2 V, depending on the layer, so only the mean of many is a prediction. A state's shares are as the DFT code divides it among the atoms, and another division would give other shares.", "zero_of_the_shifts": "The blank only adds HfO₂ to HfO₂, which should shift nothing, yet its vacuum step lies 0.26 ± 0.05 V from that of the stack with no layer, for an unknown cause. So the zero of these shifts is unsure by about that much, and those from the blank were mostly more negative than the measured ones.", "threshold_shift_of_all_cells_V": {"mean": 0.172, "standard_error": 0.075, "cells": 128, "mean_from_the_stack_with_no_layer": 0.437}, "r2SCAN": {"vacuum_step_hafnia_less_silica_eV": -2.254, "slab_gap_eV": 3.695, "highest_filled_state_shares": {"O": 0.94, "Si": 0.03, "Hf": 0.0, "Be": 0.03, "Ta": 0.0}, "lowest_empty_state_shares": {"O": 0.45, "Si": 0.0, "Hf": 0.54, "Be": 0.01, "Ta": 0.0}, "threshold_shift_V": 0.661, "largest_force_left_eV_per_angstrom": 0.116, "dopants": {"Be": {"effective_coordination_number": 2.91, "oxygen_bond_angstrom": 1.55, "share_of_its_oxygens_on_Si": 0.27, "share_of_its_oxygens_on_Hf": 0.87}, "Ta": {"effective_coordination_number": 4.76, "oxygen_bond_angstrom": 1.913, "share_of_its_oxygens_on_Si": 0.5, "share_of_its_oxygens_on_Hf": 0.6}}, "Si_O_Si_bridges": 38, "oxygens_on_one_Si": 20, "O_O_bonds": 0}, "structure_from_the_learned_potentials": {"cell_angstrom": [10.5, 10.5, 28.0], "elements": "O O O Si O O Si O O Si Si Si O O Si Si O Si O Si O Si Si Si O O Si O Si O O O Si Si O O Si O O Si O O Si O O O O O O O O O O Si O Si Si O O Si O O O O O O O O Si O O O O O O O Hf Hf Hf Hf Hf Hf O Hf O Hf O O O O Hf O Hf O O O Hf O O Hf O O O O O O Hf Hf O O O O Hf Hf O O O O O O O O O O Hf O O O O O Hf Hf Hf Hf O Hf O Hf O O O O O Hf Be Be O Be O O Be O Be O O Be O O O Ta O O Ta", "tags": "1001000010000011101111011111001000101000010000101111001100011000011101012112222121111112122211222211221111112121212121112122212122112222121212211111111111111111111", "positions_angstrom": [[10.166, 3.514, 15.286], [1.394, 6.51, 7.323], [8.62, 4.161, 5.066], [0.143, 7.066, 11.093], [8.257, 10.079, 8.606], [5.277, 7.773, 5.538], [3.845, 8.242, 6.106], [9.301, 0.424, 6.504], [4.968, 8.304, 10.084], [4.896, 7.31, 8.816], [1.675, 0.043, 8.692], [8.517, 4.153, 8.194], [9.757, 8.275, 7.237], [2.667, 0.768, 7.655], [8.378, 10.101, 10.226], [5.576, 4.0, 15.298], [5.55, 7.868, 12.705], [6.628, 7.547, 6.392], [4.293, 5.857, 9.244], [4.223, 9.19, 15.686], [4.195, 2.071, 9.958], [9.01, 7.133, 15.577], [4.367, 3.67, 6.109], [6.14, 8.025, 11.191], [9.902, 9.557, 10.41], [9.034, 6.952, 11.334], [8.02, 5.75, 10.923], [0.687, 5.848, 11.937], [2.022, 5.938, 5.941], [6.277, 7.185, 7.959], [1.045, 8.299, 11.716], [3.202, 4.806, 5.974], [3.911, 0.792, 6.644], [8.727, 9.536, 7.155], [6.438, 2.627, 9.62], [3.847, 7.892, 7.71], [0.779, 9.804, 11.204], [3.892, 2.138, 5.686], [4.679, 3.568, 7.698], [0.535, 7.675, 8.044], [0.061, 2.708, 6.235], [7.248, 10.431, 13.367], [7.195, 4.681, 5.736], [7.486, 8.92, 6.324], [1.434, 8.998, 8.288], [0.747, 5.16, 5.224], [0.383, 0.83, 15.197], [3.81, 9.864, 5.863], [0.268, 7.008, 9.485], [8.322, 0.95, 11.075], [6.615, 6.526, 10.761], [0.591, 0.317, 12.441], [7.202, 4.192, 7.274], [10.064, 4.243, 5.886], [7.289, 9.097, 10.899], [3.934, 5.125, 10.623], [5.148, 2.332, 8.626], [7.341, 6.294, 5.675], [0.371, 0.977, 8.49], [5.4, 2.651, 10.938], [1.946, 10.467, 10.288], [2.702, 7.331, 5.351], [9.688, 4.899, 7.337], [8.979, 2.593, 8.31], [5.714, 4.137, 5.258], [2.61, 4.227, 10.746], [5.13, 4.214, 11.264], [8.384, 4.952, 9.574], [9.943, 1.676, 7.359], [8.356, 3.491, 17.008], [5.21, 1.019, 7.64], [5.534, 8.969, 16.685], [10.019, 0.802, 22.934], [1.099, 7.646, 18.311], [4.859, 0.883, 17.151], [1.27, 3.196, 20.918], [3.023, 4.613, 21.399], [1.27, 1.95, 22.506], [8.276, 7.195, 22.509], [8.697, 3.948, 13.711], [6.522, 4.614, 21.399], [8.03, 3.03, 18.896], [6.125, 7.123, 18.611], [4.465, 1.29, 19.116], [4.524, 10.39, 14.66], [1.957, 7.12, 16.774], [8.039, 9.038, 17.919], [8.281, 8.444, 20.927], [8.735, 5.656, 14.879], [1.272, 5.723, 21.119], [10.023, 9.859, 21.412], [1.274, 8.445, 20.926], [1.504, 3.598, 18.646], [6.872, 3.202, 14.659], [10.026, 8.491, 22.888], [3.021, 8.493, 22.882], [8.271, 1.948, 22.504], [3.02, 3.246, 22.874], [2.756, 5.536, 14.036], [5.003, 5.379, 18.526], [10.02, 3.244, 22.879], [4.771, 0.475, 21.115], [10.278, 9.681, 19.351], [0.41, 2.368, 17.564], [3.03, 9.054, 16.807], [7.549, 0.554, 15.677], [6.809, 0.132, 17.533], [1.844, 4.452, 12.56], [4.773, 5.727, 21.111], [3.696, 6.792, 17.867], [6.519, 3.244, 22.87], [3.294, 10.076, 19.307], [3.02, 9.861, 21.408], [5.911, 1.237, 14.158], [3.026, 6.05, 22.927], [6.663, 4.459, 19.303], [8.274, 0.471, 21.12], [9.936, 4.323, 19.049], [5.461, 4.586, 16.794], [3.2, 4.621, 19.321], [3.021, 0.805, 22.93], [5.918, 9.925, 19.227], [1.269, 0.473, 21.121], [4.769, 3.201, 20.916], [6.521, 9.862, 21.407], [3.787, 7.833, 14.857], [6.523, 6.051, 22.926], [8.696, 0.972, 18.067], [8.277, 3.196, 20.918], [8.274, 5.724, 21.115], [9.541, 1.787, 16.275], [4.52, 8.57, 18.509], [4.77, 1.951, 22.5], [4.774, 7.197, 22.505], [10.022, 6.049, 22.931], [10.023, 4.611, 21.404], [1.352, 5.057, 17.23], [1.273, 7.196, 22.51], [10.497, 3.51, 12.717], [6.524, 8.493, 22.879], [8.51, 6.63, 17.115], [4.772, 8.449, 20.923], [6.519, 0.804, 22.928], [9.848, 4.903, 16.809], [7.548, 7.547, 18.017], [7.854, 9.814, 14.644], [8.44, 8.466, 14.979], [0.792, 8.569, 19.412], [3.179, 2.425, 17.975], [2.205, 2.562, 13.464], [9.129, 9.957, 18.482], [6.414, 1.848, 18.823], [3.994, 2.073, 16.646], [8.912, 1.857, 13.607], [5.44, 5.274, 14.281], [8.19, 0.895, 12.555], [7.912, 4.677, 12.119], [3.679, 6.283, 11.753], [4.553, 2.703, 15.31], [0.546, 1.785, 13.565], [5.648, 1.881, 12.325], [0.139, 6.955, 15.784], [4.298, 6.554, 13.527]]}, "structure_after_r2SCAN": {"cell_angstrom": [10.5, 10.5, 28.0], "elements": "O O O Si O O Si O O Si Si Si O O Si Si O Si O Si O Si Si Si O O Si O Si O O O Si Si O O Si O O Si O O Si O O O O O O O O O O Si O Si Si O O Si O O O O O O O O Si O O O O O O O Hf Hf Hf Hf Hf Hf O Hf O Hf O O O O Hf O Hf O O O Hf O O Hf O O O O O O Hf Hf O O O O Hf Hf O O O O O O O O O O Hf O O O O O Hf Hf Hf Hf O Hf O Hf O O O O O Hf Be Be O Be O O Be O Be O O Be O O O Ta O O Ta", "tags": "1001000010000011101111011111001000101000010000101111001100011000011101012112222121111112122211222211221111112121212121112122212122112222121212211111111111111111111", "positions_angstrom": [[10.352, 3.674, 15.36], [1.394, 6.51, 7.323], [8.62, 4.161, 5.066], [0.193, 7.167, 11.111], [8.257, 10.079, 8.606], [5.277, 7.773, 5.538], [3.845, 8.242, 6.106], [9.301, 0.424, 6.504], [4.98, 8.329, 10.07], [4.896, 7.31, 8.816], [1.675, 0.043, 8.692], [8.517, 4.153, 8.194], [9.757, 8.275, 7.237], [2.667, 0.768, 7.655], [8.382, 10.165, 10.22], [5.785, 4.139, 15.438], [5.553, 7.954, 12.692], [6.628, 7.547, 6.392], [4.306, 5.884, 9.319], [4.556, 9.358, 15.826], [4.269, 2.064, 10.013], [9.295, 7.33, 15.679], [4.367, 3.67, 6.109], [6.154, 8.087, 11.177], [9.906, 9.636, 10.441], [9.091, 7.002, 11.339], [8.067, 5.809, 10.92], [0.831, 5.995, 11.951], [2.022, 5.938, 5.941], [6.277, 7.185, 7.959], [1.034, 8.428, 11.776], [3.202, 4.806, 5.974], [3.911, 0.792, 6.644], [8.727, 9.536, 7.155], [6.493, 2.608, 9.56], [3.847, 7.892, 7.71], [0.785, 9.918, 11.218], [3.892, 2.138, 5.686], [4.679, 3.568, 7.698], [0.535, 7.675, 8.044], [0.061, 2.708, 6.235], [7.513, 10.565, 13.457], [7.195, 4.681, 5.736], [7.486, 8.92, 6.324], [1.434, 8.998, 8.288], [0.747, 5.16, 5.224], [0.48, 0.998, 15.178], [3.81, 9.864, 5.863], [0.312, 7.05, 9.51], [8.325, 1.038, 11.025], [6.664, 6.593, 10.777], [0.63, 0.508, 12.402], [7.202, 4.192, 7.274], [10.064, 4.243, 5.886], [7.29, 9.178, 10.922], [4.029, 5.092, 10.682], [5.148, 2.332, 8.626], [7.341, 6.294, 5.675], [0.371, 0.977, 8.49], [5.535, 2.64, 10.928], [1.97, 10.501, 10.28], [2.702, 7.331, 5.351], [9.688, 4.899, 7.337], [8.979, 2.593, 8.31], [5.714, 4.137, 5.258], [2.696, 4.214, 10.836], [5.282, 4.213, 11.225], [8.387, 4.965, 9.584], [9.943, 1.676, 7.359], [8.68, 3.692, 17.178], [5.21, 1.019, 7.64], [5.868, 9.145, 16.825], [10.349, 0.988, 23.091], [1.444, 7.864, 18.44], [5.164, 1.041, 17.318], [1.6, 3.381, 21.075], [3.352, 4.798, 21.556], [1.6, 2.136, 22.663], [8.605, 7.38, 22.666], [8.861, 4.157, 13.753], [6.852, 4.8, 21.556], [8.341, 3.229, 19.055], [6.434, 7.307, 18.746], [4.799, 1.477, 19.276], [4.855, 10.557, 14.803], [2.271, 7.307, 16.894], [8.352, 9.219, 18.074], [8.611, 8.63, 21.084], [9.01, 5.874, 14.94], [1.601, 5.909, 21.276], [10.352, 10.045, 21.569], [1.603, 8.63, 21.083], [1.817, 3.821, 18.786], [7.09, 3.383, 14.78], [10.355, 8.677, 23.046], [3.351, 8.679, 23.039], [8.601, 2.134, 22.661], [3.349, 3.431, 23.031], [2.802, 5.83, 14.231], [5.318, 5.569, 18.657], [10.35, 3.43, 23.036], [5.1, 0.66, 21.272], [10.6, 9.87, 19.507], [0.785, 2.572, 17.645], [3.362, 9.254, 16.948], [7.847, 0.766, 15.785], [7.131, 0.313, 17.656], [2.015, 4.67, 12.649], [5.103, 5.913, 21.268], [4.004, 6.978, 18.011], [6.848, 3.43, 23.027], [3.61, 10.255, 19.472], [3.349, 10.047, 21.565], [6.21, 1.402, 14.216], [3.356, 6.236, 23.084], [6.977, 4.654, 19.46], [8.603, 0.657, 21.277], [10.285, 4.474, 19.219], [5.749, 4.76, 16.923], [3.514, 4.822, 19.472], [3.35, 0.99, 23.087], [6.231, 10.128, 19.367], [1.599, 0.658, 21.278], [5.098, 3.386, 21.073], [6.85, 10.048, 21.564], [4.116, 7.984, 15.034], [6.852, 6.236, 23.084], [9.023, 1.151, 18.222], [8.607, 3.381, 21.075], [8.603, 5.91, 21.272], [9.865, 1.986, 16.457], [4.833, 8.763, 18.645], [5.099, 2.136, 22.657], [5.104, 7.383, 22.662], [10.352, 6.235, 23.088], [10.352, 4.796, 21.561], [1.649, 5.254, 17.345], [1.603, 7.382, 22.667], [10.655, 3.756, 12.807], [6.854, 8.678, 23.036], [8.77, 6.81, 17.203], [5.102, 8.635, 21.08], [6.848, 0.99, 23.085], [10.152, 5.092, 16.861], [7.845, 7.732, 18.132], [8.172, 10.037, 14.749], [8.759, 8.69, 15.108], [1.132, 8.77, 19.558], [3.505, 2.612, 18.15], [2.31, 2.738, 13.514], [9.438, 10.133, 18.644], [6.74, 2.044, 18.946], [4.281, 2.211, 16.817], [9.019, 2.09, 13.489], [5.545, 5.374, 14.393], [8.334, 1.042, 12.511], [7.994, 4.792, 12.175], [3.762, 6.142, 11.93], [4.777, 2.845, 15.468], [0.636, 1.969, 13.552], [5.848, 1.958, 12.363], [0.42, 7.123, 15.929], [4.416, 6.668, 13.664]]}, "run_times": ["melt and quench of 2 cells with the learned potential PET-MAD, 64 runs (163 atoms): 3,108 to 7,064 s each on 4 vCPUs (AMD EPYC).", "r²SCAN relaxation, 128 runs (163 atoms): 104 to 1,560 s each on 16 vCPUs (AMD EPYC, Intel Xeon).", "HSE06 single point, 4 runs (163 atoms): 369 to 661 s each on 16 vCPUs (AMD EPYC, Intel Xeon)."]}